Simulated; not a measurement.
{"formula": "Ag5Au6Bi", "space_group": "Immm", "property": "relaxed structure and formation energy", "method": {"name": "r²SCAN", "program": "our DFT code", "known_error": "On alloys and other crystals with few anions or none in our tests, it missed measured formation enthalpies by 0.05 eV per atom and volumes by 1.5% on average. Its competing phases and elements may have used any of our builds. Put on one zero, their energies agreed within 0.13 meV per atom in nine of ten, but about one magnetic run in fifty ended in another state."}, "notes": ["A learned potential took the relaxation's first steps, and DFT finished it. No distortion of lower symmetry was looked for, except any that an order of spins or orbitals brings, so the crystal may be unstable against one.", "The values with spin–orbit coupling rest on a further run, with no atom moved. All the others leave it out. In our tests on six compounds, our DFT code and VASP differed by 0.01 eV per atom on average in the coupling's effect on the formation energy.", "The hull is built from a list of measured and predicted phases of these elements, in the same method. Most of those were relaxed by a learned potential and then loosely by DFT, which in a few left the potential's cell as it was.", "In our tests the cohesive energies of 22 transition metals missed by 0.4 eV per atom on average, and a compound carries its elements' errors in proportion.", "Without spin–orbit coupling, which lowers free atoms of Tl, Pb, Bi and Po, the cohesive energy is too high.", "The states at the Fermi level are averaged over about 0.1 eV.", "A label such as Ag1 counts that element's sites, in the structure's order.", "The formation energy is relative to fcc Ag, fcc Au and rhombohedral Bi.", "Our list of phases has no other structure of this formula, so none was compared."], "values": {"formation_energy_eV_per_atom": -0.017, "energy_above_hull_meV_per_atom": 52, "cohesive_energy_eV_per_atom": 3.11, "band_gap_eV": 0.0, "states_at_fermi_level_per_eV_per_atom": 0.28, "unenhanced_sommerfeld_coefficient_mJ_per_K2_per_mol_of_atoms": 0.65, "density_g_per_cm3": 14.52, "volume_Å3_per_atom": 18.4, "magnetic_order": "none", "formation_energy_with_spin_orbit_eV_per_atom": 0.002, "band_gap_with_spin_orbit_eV": 0.0, "states_at_fermi_level_with_spin_orbit_per_eV_per_atom": 0.29, "dimensions_of_bonding": 3, "is_polar": false, "nearest_neighbours_Å": {"Ag–Au": 2.84, "Ag–Ag": 2.89, "Ag–Bi": 3.03}, "neighbours": {"Ag1": "8 Au (4 at 2.86 and 4 at 2.97 Å) and 4 Ag at 2.96 Å [cuboctahedron]", "Ag2": "8 Au (2 at 2.84, 4 at 2.99 and 2 at 3.14 Å), 2 Ag at 2.89 Å and 2 Bi at 3.03 Å [cuboctahedron]", "Ag3": "4 Ag (2 at 2.89 and 2 at 2.96 Å) and 8 Au (2 at 2.89, 4 at 2.92 and 2 at 2.99 Å) [cuboctahedron]", "Au1": "6 Ag (2 at 2.86, 2 at 2.89 and 2 at 3.14 Å), 4 Au at 2.99 Å and 2 Bi at 3.04 Å [cuboctahedron]", "Au2": "7 Ag at 2.84 to 2.99 Å, 4 Au (2 at 2.90 and 2 at 2.99 Å) and 1 Bi at 3.04 Å [cuboctahedron]", "Bi": "4 Ag at 3.03 Å and 8 Au at 3.04 Å [cuboctahedron]"}, "lowest_mixture_of_other_formulas": [{"formula": "AgAu", "space_group": "P4/mmm", "share_of_atoms": 0.5, "formation_energy_eV_per_atom": -0.079, "structure_is_by_analogy": true}, {"formula": "Ag2Au3", "space_group": "P4/m", "share_of_atoms": 0.417, "formation_energy_eV_per_atom": -0.071, "structure_is_from": "OQMD"}, {"formula": "Bi", "share_of_atoms": 0.083}], "energy_above_that_mixture_meV_per_atom": 52}, "structure": {"cell": {"a": 4.148, "b": 8.402, "c": 12.667}, "sites": [["Ag", "2a", 0, 0, 0], ["Ag", "4i", 0, 0, 0.3251], ["Ag", "4j", 0.5, 0, 0.1665], ["Au", "4h", 0, 0.2648, 0.5], ["Au", "8l", 0, 0.2441, 0.1698], ["Bi", "2d", 0.5, 0, 0.5]], "relaxed_in": "r²SCAN", "before_relaxation": {"source": "a calculated one from the Alexandria database", "space_group": "Immm", "cell": {"a": 4.197, "b": 8.45, "c": 12.812}, "sites": [["Ag", "2a", 0, 0, 0], ["Ag", "4i", 0, 0, 0.326], ["Ag", "4j", 0.5, 0, 0.1665], ["Au", "4h", 0, 0.2637, 0.5], ["Au", "8l", 0, 0.2448, 0.1695], ["Bi", "2d", 0.5, 0, 0.5]]}}, "notes_on_the_results": {"notes": ["No lower state came from starting with parallel spins."]}, "run_times": {"relaxation_and_ground_state": ["The learned potential PET-MAD, first guess at the structure, which DFT may not use (12 atoms): 16 s on 4 vCPUs (AMD EPYC).", "Our DFT code, r²SCAN single point, 5 runs (12 atoms): from 10 s (144 k-points, light settings) to 26 s (400 k-points) on 4 vCPUs, summing to 92 s.", "Our DFT code, r²SCAN relaxation, 2 runs (12 atoms): 16 s (189 k-points, 6 steps) and 22 s (400 k-points, 5 steps) on 16 vCPUs (AMD EPYC).", "Our DFT code, r²SCAN single point with band energies (12 atoms, 225 k-points, bands at 193 k-points): 65 s on 16 vCPUs (Intel Xeon).", "Our DFT code, r²SCAN single point with density of states (12 atoms, 128 k-points, 1,024-point k-mesh for the density of states): 10 s on 16 vCPUs (AMD EPYC).", "Our DFT code, r²SCAN+SOC single point with density of states (12 atoms, 128 k-points, 1,024-point k-mesh for the density of states): 2.4 min on 16 vCPUs (Intel Xeon).", "Together these used 75 vCPU-minutes."]}}